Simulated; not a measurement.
{"formula": "TlRu2O8", "space_group": "C2/m", "property": "band gap", "method": {"name": "HSE06, without phonons or spin–orbit coupling", "program": "dft", "known_error": "In our tests HSE06 and r²SCAN disagreed on which magnets are half-metals, as on Co₂MnSi and Co₂FeSi, and we have no test of one spin's gap against measurement."}, "notes": ["HSE06 exaggerates a metal's splitting of the spins, and can make a half-metal of one that really has no such gap, or no moments.", "The calculation keeps the crystal's symmetry, so it could miss a gap that needs orbitals or charges to order, or atoms to pair.", "Spin–orbit coupling, which is left out, can open a gap in a partly filled 4d or 5d shell.", "An atomic sphere holds only a third to three quarters of a 4d or 5d ion's spin.", "The remaining notes are on the crystal's structure and ground state.", "Without a U, r²SCAN can turn an insulating oxide or halide with moments into a metal.", "r²SCAN can give a metal moments that are too large, or that the real one lacks, and can choose the wrong order."], "values": {"band_gap_eV": 0.0, "gap_of_one_spin_eV": 2.62, "sizes_of_the_largest_moments_within_atomic_spheres_μB": {"Ru": 0.21}}, "structure": {"cell": {"a": 10.647, "b": 5.481, "c": 6.874, "beta": 110.98}, "sites": [["Tl", "2a", 0, 0, 0], ["Ru", "4i", 0.213, 0, 0.6971], ["O", "4i", 0.1619, 0, 0.4307], ["O", "4i", 0.3839, 0, 0.8069], ["O", "8j", 0.1489, 0.2456, 0.782]], "relaxed_in": "r²SCAN", "starting_structure": "a calculated one from the Alexandria database"}, "ground_state": {"method": "r²SCAN", "program": "dft", "energy_above_hull_meV_per_atom": 92, "band_gap_eV": 0.0, "band_gap_with_spin_orbit_eV": 0.0, "magnetic_order": "ferromagnetic"}, "notes_on_the_results": {"notes": ["The bands touch, cross or nearly do, so any gap is under 0.05 eV.", "The band edges aren't followed once the gap has closed, so how far the bands overlap or have crossed is unknown.", "It is a half-metal in HSE06: the minority spin has a gap of 2.62 eV, with the Fermi level about 2.1 eV above the gap's lower edge.", "In r²SCAN it isn't a half-metal.", "The remaining notes are on the crystal's structure and ground state.", "The ground state's Fermi level lies about 0.3 eV above a gap of about 1.8 eV, with 1 electron between them for every 11 atoms."]}, "run_times": {"this_property": ["HSE06 single point with band energies, 2 runs (11 atoms, 100 k-points, bands at 13 k-points, spin-polarised): 73 s to 1.9 min each on 16 vCPUs (Intel Xeon).", "PBEsol+U single point, 4 runs (11 atoms, 15 k-points, spin-polarised): 5 to 13 s each on 4 vCPUs, summing to 34 s.", "PBEsol+U search for the lowest filling of the orbitals (11 atoms, 15 k-points, spin-polarised, light settings): 73 s on 4 vCPUs (AMD EPYC).", "Together these used 58 vCPU-minutes."]}}